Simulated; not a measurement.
{"formula": "TaNb14Rh", "space_group": "Cmmm", "property": "electric field gradients and quadrupole couplings", "method": {"name": "r²SCAN", "program": "dft", "known_error": "In our tests on 74 crystals, 83 quadrupole couplings of various elements lay typically 10% from the measured ones, and within 25% four times in five, though small ones can be far off."}, "notes": ["The gradients are for atoms at rest. Vzz is the tensor's principal value of largest size. A coupling is the size of eQVzz/h, for the isotope's tabulated quadrupole moment Q (Stone, IAEA, INDC(NDS)-0833, 2021). A site's number counts its element's sites in the structure's order.", "Spin–orbit coupling is left out, which can move the gradients at and beside Ta. In our tests it moved some heavy elements' by next to nothing, and Bi's in Bi₂Se₃ by over half."], "caution": "Some of these results are doubtful; see the notes after them.", "values": {"sites": {"Ta": {"Vzz_1e21_V_per_m2": 19.2, "asymmetry": 0.43, "isotope": "181Ta", "quadrupole_coupling_size_MHz": 1472, "highest_NQR_line_MHz": 309}, "Nb1": {"Vzz_1e21_V_per_m2": -0.94, "asymmetry": 0.3, "Vzz_axis": "along c", "isotope": "93Nb", "quadrupole_coupling_size_MHz": 7.28, "highest_NQR_line_MHz": 1.2}, "Nb2": {"Vzz_1e21_V_per_m2": -1.39, "asymmetry": 0.71, "Vzz_axis": "along b", "isotope": "93Nb", "quadrupole_coupling_size_MHz": 10.7, "highest_NQR_line_MHz": 1.71}, "Nb3": {"Vzz_1e21_V_per_m2": -2.67, "asymmetry": 0.79, "Vzz_axis": "at 81° to its shortest bond (to Nb)", "isotope": "93Nb", "quadrupole_coupling_size_MHz": 20.6, "highest_NQR_line_MHz": 3.26}, "Nb4": {"Vzz_1e21_V_per_m2": -0.83, "asymmetry": 0.37, "Vzz_axis": "at 59° to its shortest bond (to Nb)", "isotope": "93Nb", "quadrupole_coupling_size_MHz": 6.4, "highest_NQR_line_MHz": 1.05}, "Nb5": {"Vzz_1e21_V_per_m2": 4.12, "asymmetry": 0.01, "Vzz_axis": "at 50° to its shortest bond (to Nb)", "isotope": "93Nb", "quadrupole_coupling_size_MHz": 31.9, "highest_NQR_line_MHz": 5.32}, "Nb6": {"Vzz_1e21_V_per_m2": -0.94, "asymmetry": 0.43, "Vzz_axis": "along its bonds to Nb and Rh", "isotope": "93Nb", "quadrupole_coupling_size_MHz": 7.27, "highest_NQR_line_MHz": 1.19}, "Rh": {"Vzz_1e21_V_per_m2": 2.28, "asymmetry": 0.05}}}, "structure": {"cell": {"a": 6.558, "b": 9.387, "c": 9.187}, "sites": [["Ta", "2a", 0, 0, 0], ["Nb", "2c", 0.5, 0, 0.5], ["Nb", "2d", 0, 0, 0.5], ["Nb", "4e", 0.25, 0.25, 0], ["Nb", "4f", 0.25, 0.25, 0.5], ["Nb", "8n", 0, 0.2489, 0.2474], ["Nb", "8o", 0.2509, 0, 0.2463], ["Rh", "2b", 0.5, 0, 0]], "relaxed_in": "r²SCAN", "starting_structure": "a calculated one from the Alexandria database"}, "ground_state": {"method": "r²SCAN", "program": "dft", "energy_above_hull_meV_per_atom": 18, "magnetic_order": "none"}, "notes_on_the_results": {"notes": ["At Nb1, a coarser mesh of k-points changes the gradient by 17%.", "At Nb2, a coarser mesh of k-points changes the gradient by 10%.", "At Nb4, a coarser mesh of k-points changes the gradient by 14%.", "By Löwdin's projections, Nb2's d orbitals hold 4.33 electrons, and dxy + dx²−y² − (dxz + dyz)/2 − dz² is +0.02, with z along the axis of Vzz; Nb3's d orbitals hold 4.30 electrons, and dxy + dx²−y² − (dxz + dyz)/2 − dz² is +0.04, with z along the axis of Vzz; Nb5's d orbitals hold 4.38 electrons, and dxy + dx²−y² − (dxz + dyz)/2 − dz² is −0.01, with z along the axis of Vzz. These counts move charge from anions to cations, so they compare only between sites with like neighbours, and to about 0.03 electron. A positive imbalance makes Vzz more positive, but uneven p orbitals, which aren't counted, often outweigh it.", "At Ta and Rh, a coarser mesh of k-points may change the gradient by up to a quarter, or by 0.04 × 10²¹ V/m² where it is small.", "The remaining notes are on the crystal's structure and ground state.", "Another structure of this formula, one built by analogy with a form of Nb₁₄ReRh, in space group P4/mmm, lies 17 meV per atom below the crystal."]}, "run_times": {"this_property": ["r²SCAN single point with electric field gradients, 2 runs (16 atoms): 18 s (360 k-points) and 26 s (847 k-points) on 16 vCPUs (Intel Xeon).", "r²SCAN single point (16 atoms, 800 k-points): 52 s on 16 vCPUs (Intel Xeon).", "Together these used 26 vCPU-minutes."]}}